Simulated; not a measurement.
{"formula": "SrSiN2", "space_group": "P2_1/c", "property": "dielectric response", "method": {"name": "r²SCAN perturbation theory, at 0 K", "program": "dft", "known_error": "In our tests against measurements, in r²SCAN, electronic permittivities of main-group and closed-shell compounds were typically 4% too high (65 crystals), and static ones under 20 were 4% off (85, mostly measured at room temperature)."}, "notes": ["The indices and the reflectance, at normal incidence, hold well below the gap and above the vibrations, and the polarisability is by Clausius and Mossotti's relation. A single permittivity is a mean over directions, and the single index and the reflectance follow from the mean electronic permittivity. The principal indices are listed lowest first, and the birefringence is their spread.", "Tensors have x along a and y in the plane of a and b, and a Born tensor is that of the atom at its site's listed position, with a row for each direction of the field. An element's sites are numbered in the structure's order.", "The listed frequencies are harmonic, at Γ and transverse, with each degenerate set given once. Stability away from Γ wasn't calculated.", "The remaining notes are on the crystal's structure and ground state.", "The gap in r²SCAN is typically 20 to 30% too narrow, by our tests."], "values": {"static_permittivity": 14.5, "electronic_permittivity": 4.43, "ionic_permittivity": 10.1, "refractive_index": 2.1, "principal_refractive_indices": [2.073, 2.117, 2.123], "birefringence": 0.05, "reflectance_below_the_gap": 0.127, "electronic_polarisability_Å3_per_formula_unit": 7.01, "static_permittivity_tensor": [[15.7, 0, -0.7], [0, 13.7, 0], [-0.7, 0, 14.1]], "electronic_permittivity_tensor": [[4.36, 0, -0.08], [0, 4.51, 0], [-0.08, 0, 4.42]], "born_charges_e": [{"site": "Sr", "mean": 2.54, "tensor": [[2.5, 0.06, -0.02], [0.08, 2.71, 0.02], [-0.04, 0.02, 2.41]]}, {"site": "Si", "mean": 2.79, "tensor": [[2.34, -0.47, -0.28], [-0.56, 2.99, -0.32], [-0.26, -0.16, 3.04]]}, {"site": "N1", "mean": -2.71, "tensor": [[-2.15, -0.34, 0.56], [-0.36, -2.72, 0.68], [0.53, 0.6, -3.27]]}, {"site": "N2", "mean": -2.61, "tensor": [[-2.69, 0.02, -0.26], [-0.04, -2.98, -0.06], [-0.23, -0.04, -2.18]]}], "infrared_active_frequencies_cm-1": [91, 107, 118, 142, 163, 164, 230, 244, 325, 387, 437, 501, 508, 572, 705, 708, 777, 795, 822, 973, 1034], "permittivity_that_each_adds": [0.05, 0.0, 1.79, 2.37, 1.91, 1.47, 0.15, 0.14, 0.08, 0.03, 0.17, 0.46, 0.13, 0.04, 0.22, 0.18, 0.09, 0.38, 0.0, 0.32, 0.09], "other_optical_frequencies_cm-1": [95, 120, 125, 136, 149, 162, 162, 244, 267, 299, 334, 388, 414, 460, 489, 601, 665, 671, 682, 721, 792, 825, 971, 1087], "highest_polar_longitudinal_frequency_cm-1": 1087}, "structure": {"cell": {"a": 5.994, "b": 7.274, "c": 5.509, "beta": 113.49}, "sites": [["Sr", "4e", 0.1617, 0.0707, 0.3241], ["Si", "4e", 0.3926, 0.6413, 0.4343], ["N", "4e", 0.282, 0.7274, 0.1188], ["N", "4e", 0.2932, 0.0899, 0.9162]], "relaxed_in": "r²SCAN", "starting_structure": "a measured one from the Crystallography Open Database"}, "ground_state": {"method": "r²SCAN", "program": "dft", "energy_above_hull_meV_per_atom": 0, "magnetic_order": "none"}, "notes_on_the_results": {"notes": ["Of the 10.1 that the ions add to the mean permittivity, 2.37 comes from the vibration at 142 cm⁻¹ (kinetic energy 38% Sr, 34% N and 28% Si), 1.91 from that at 163 cm⁻¹ (41% N, 32% Sr and 28% Si) and 1.79 from that at 118 cm⁻¹ (51% Sr and 43% N). The polar vibrations' mean frequency, weighted by what each adds and taken over inverse squares, is 162 cm⁻¹.", "The lowest optical vibration's kinetic energy is 91% Sr, and the highest one's 83% N and 17% Si.", "The structure's symmetry forbids piezoelectricity."]}, "run_times": {"this_property": ["r²SCAN DFPT Γ-point phonons, permittivity and Born charges with their ground state (16 atoms, 48 k-points, 4×4×4 k-mesh for the field's response in a reduced basis): 6.5 min on 16 vCPUs (Intel Xeon)."]}}